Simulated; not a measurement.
{"formula": "V2PtN", "space_group": "P6_3/mmc", "property": "magnetocrystalline anisotropy and orbital moments", "method": {"name": "r²SCAN with spin–orbit coupling, in the projected form, by second variation, summed by tetrahedra", "program": "dft", "known_error": "On 20 ferromagnetic metals in our tests, given their measured structures and orders, it had the measured easy direction for 16 and the anisotropy constant within a factor of two for 10, but another order can reverse its sign. r²SCAN has no unique form for spins that can tilt. On 60 random magnets with small cells, in the DFT code but with smearing, older PAW data and coarser k-meshes, the spin–orbit part in its multicollinear form, which we trust less, differed from the projected form's by a median of 21%, and had the other sign for 6. In the projected form, second variation came within 10% of self-consistent runs for 56 of the 58 of those that had both."}, "notes": ["In the calculated order, spins are opposed in all of the V–V pairs at 2.71 Å and in none at 2.88 Å. The real crystal's pattern can be another.", "With so heavy an element, second variation can be a third off a self-consistent result.", "The anisotropy is for 0 K, and includes the dipolar energy. We haven't tested the orbital moments against measurements."], "caution": "The crystal's structure or ground state is in some doubt; see the notes after the results.", "structure": {"cell": {"a": 2.883, "c": 12.875}, "sites": [["V", "4f", "1/3", "2/3", 0.583], ["Pt", "2c", "1/3", "2/3", 0.25], ["N", "2a", 0, 0, 0]], "relaxed_in": "r²SCAN", "starting_structure": "a calculated one, made by putting other elements into a structure from the Materials Project or the Crystallography Open Database and relaxing it with the learned potential PET-OMat"}, "values": {"anisotropy_constant_MJ_per_m3": 1.37, "anisotropy_energy_meV_per_magnetic_atom": 0.2, "easy_axis": "c", "direction_is_clear_of_the_k_point_error": true, "orbital_moments_μB": {"spins along c": {"V": -0.002}, "spins along a": {"V": 0.009}}}, "ground_state": {"method": "r²SCAN", "program": "dft", "energy_above_hull_meV_per_atom": 71, "magnetic_order": "antiferromagnetic", "kind_of_order_is_decided_in_this_method": false}, "notes_on_the_results": {"notes": ["Spin–orbit coupling is added to the collinear state by second variation. In r²SCAN the spin moments within atomic spheres are V ±0.47 μB.", "The easy axis is c. Spins at right angles to it, along a, cost 0.198 meV per magnetic atom more, so K = 1.37 MJ/m³, to within about 0.07 from the k-points and how they are summed.", "In meV per magnetic atom, the energy along a less that along c is made of +0.195 from spin–orbit coupling in second variation with smearing, +0.010 from removing the smearing and −0.006 from the dipolar fields between the atoms (without a sample's shape). Half the change in each element's spin–orbit energy is V −0.016, Pt +0.215, N +0.000. That splits what two elements cause together equally between them, and would add up to the first part if second order were exact.", "Orbital moments are means over a site's atoms, projected on orthogonalised (Löwdin) atomic orbitals, in second variation, and positive where parallel to the atom's spin.", "The dipolar part is summed over the spin density of the run without spin–orbit coupling. It leaves out each atom's field on itself, taking an atom to be all the points that lie nearest to it.", "In its projected form, r²SCAN sees the spin density only along the direction that is being tested, so a tilt of the spins away from that direction has no exchange field.", "The finest k-mesh has 13,689 points. The directions' energies are summed on it by tetrahedra, which have no smearing but converge more slowly with the k-mesh. The density, the spin and orbital moments and the elements' shares have a Gaussian smearing of 0.1 eV. The PAW data and the cutoff, of 627 eV, are the defaults of the DFT code.", "The remaining notes are on the crystal's structure and ground state.", "The magnetic order is undecided, since the lowest states are too close to rank with confidence. DFT often gives a metal weak moments that the real one lacks, so this one's may not be real."]}, "run_times": {"this_property": ["r²SCAN single point (8 atoms, 507 k-points, spin-polarised): 22 s on 4 vCPUs (Intel Xeon).", "NumPy and SciPy, dipolar sum over the spin density: 4 s on 4 vCPUs (Intel Xeon).", "r²SCAN single point with force-theorem magnetic anisotropy, continued from the converged state, 2 runs (8 atoms, 507 k-points, spin-polarised): 2.7 min (4,056-point k-mesh for the non-self-consistent bands) and 6.2 min (13,689-point k-mesh for the non-self-consistent bands) on 4 vCPUs (Intel Xeon).", "Together these used 37 vCPU-minutes."]}}